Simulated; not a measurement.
{"formula": "RbTiO(AsO4)", "space_group": "Pna2_1", "property": "relaxed structure and ground state", "method": {"name": "LDA", "program": "dft", "in_general": "The crystal is relaxed with density functional theory in a plane-wave PAW code, using LDA, the local density approximation, with spin. DFT starts from a learned potential's guess (PET-MAD or PET-OMat) where that lies near the starting structure, and from the starting structure too where the guess goes far. A few collinear magnetic orders are tried wherever a moment survives, and the relaxation keeps the starting symmetry unless such an order lowers it. All this is at 0 K, for perfectly ordered crystals, without zero-point energy, spin–orbit coupling, a Hubbard U or long-range dispersion forces.", "caveats": ["Its PAW files were made for PBE, and in tests two programs' LDA formation energies typically differed by 0.01 eV per atom, and by 0.02 in oxides."]}, "values": {"volume_Å3_per_atom": 14.34, "density_g_per_cm3": 4.17, "formation_energy_eV_per_atom": -2.434, "band_gap_eV": 3.24, "least_direct_gap_eV": 3.24, "magnetic_order": "none"}, "structure": {"cell": {"a": 13.08, "b": 6.586, "c": 10.656}, "sites": [["Rb", "4a", 0.1109, 0.1911, 0], ["Rb", "4a", 0.1209, 0.7803, 0.2488], ["Ti", "4a", 0.1267, 0.5055, 0.561], ["Ti", "4a", 0.2463, 0.7643, 0.8124], ["As", "4a", 0.001, 0.3312, 0.3079], ["As", "4a", 0.1796, 0.0079, 0.5546], ["O", "4a", 0.0079, 0.536, 0.673], ["O", "4a", 0.0118, 0.4974, 0.4251], ["O", "4a", 0.1004, 0.825, 0.8303], ["O", "4a", 0.1062, 0.1851, 0.288], ["O", "4a", 0.1052, 0.2094, 0.5863], ["O", "4a", 0.1072, 0.8052, 0.5186], ["O", "4a", 0.2171, 0.566, 0.6782], ["O", "4a", 0.2168, 0.4518, 0.4284], ["O", "4a", 0.2396, 0.5416, 0.9319], ["O", "4a", 0.2422, 0.4649, 0.1776]], "relaxed_in": "LDA", "starting_structure": "a measured one from the Crystallography Open Database", "before_relaxation": {"space_group": "Pna2_1", "cell": {"a": 13.26, "b": 6.677, "c": 10.766}, "sites": [["Rb", "4a", 0.1092, 0.1936, 0], ["Rb", "4a", 0.1171, 0.7824, 0.2474], ["Ti", "4a", 0.126, 0.5053, 0.5757], ["Ti", "4a", 0.2487, 0.7699, 0.8263], ["As", "4a", 0.0003, 0.3284, 0.3188], ["As", "4a", 0.1797, 0.005, 0.5642], ["O", "4a", 0.0106, 0.539, 0.686], ["O", "4a", 0.0122, 0.489, 0.4349], ["O", "4a", 0.1, 0.8235, 0.8382], ["O", "4a", 0.1052, 0.1877, 0.2965], ["O", "4a", 0.107, 0.2036, 0.5959], ["O", "4a", 0.1102, 0.8031, 0.5286], ["O", "4a", 0.2176, 0.5566, 0.6853], ["O", "4a", 0.2187, 0.4524, 0.4357], ["O", "4a", 0.2412, 0.5448, 0.9424], ["O", "4a", 0.2429, 0.459, 0.1844]]}}, "measured": ["Measured at 295 K: a = 13.260 Å, b = 6.677 Å and c = 10.766 Å (Nordborg et al., Acta Crystallographica C, 2000; COD 2010745). The relaxed volume is 3.7% smaller. In the measured cell, the relaxed fractional coordinates put every atom within 0.12 Å of its measured place."], "notes_on_the_results": {"notes": ["Relaxed RbTiO(AsO₄): space group Pna2_1, 64 atoms in the primitive cell, 14.34 Å³ per atom, 4.17 g/cm³", "Neighbours: Rb1 and Rb2 have 9 O at 2.71 to 3.43 Å [more O from 3.95 Å]. Ti1 and Ti2 have 6 O at 1.77 to 2.09 Å [TiO₆ octahedron, uneven bonds, angles 77 to 103°]. As1 and As2 have 4 O at 1.67 to 1.70 Å [AsO₄ tetrahedron, angles 104 to 114°]. O1, O2, O6 and O9 have 1 As at 1.67 to 1.70 Å, 1 Ti at 1.94 to 2.09 Å (As–O–Ti 125 to 130°) and 2 Rb at 2.72 to 3.18 Å. O3 has 1 As at 1.70 Å, 1 Ti at 1.96 Å (As–O–Ti 129°) and 1 Rb at 3.02 Å. O4 and O10 have 1 As at 1.69 Å, 1 Ti at 1.96 to 2.02 Å (As–O–Ti 128 to 130°) and 2 Rb (1 at 2.71 to 2.72 and 1 at 3.07 to 3.13 Å). O5 has 1 As at 1.68 Å, 1 Ti at 1.99 Å (As–O–Ti 132°) and 1 Rb at 3.43 Å. O7 and O8 have 2 Ti at 1.77 to 1.97 Å (142 to 144° apart) and 2 Rb at 2.85 to 3.15 Å. The shortest Rb–As distance is 3.41 Å, Ti–Ti 3.51 Å, Rb–Ti 3.69 Å and Rb–Rb 3.79 Å.", "Formation energy: −2.434 eV per atom, from bcc Rb (space group Im-3m), ω-Ti (space group P6/mmm; LDA puts this form 24 meV per atom lower than hcp Ti), grey As (space group R-3m) and O₂ molecules.", "Magnetism: no moments survive from a start with parallel spins.", "Band gap (LDA): 3.24 eV, direct, at Γ."]}, "run_times": {"this_calculation": ["The learned potential PET-MAD, first guess at the structure, which DFT may not use (64 atoms): 22 s on 4 vCPUs (AMD EPYC).", "LDA single point, 2 runs (64 atoms): 38 s (54 k-points) and 59 s (12 k-points, spin-polarised) on 16 vCPUs (Intel Xeon).", "LDA relaxation (64 atoms, 12 k-points, 7 steps): 34 s on 16 vCPUs (Intel Xeon).", "LDA single point with band energies, 2 runs (64 atoms, 12 k-points): 34 s (bands at 19 k-points) and 55 s (bands at 39 k-points) on 16 vCPUs (Intel Xeon).", "Together these used 60 vCPU-minutes."]}}